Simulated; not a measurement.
{"formula": "LaPd5", "space_group": "P6/mmm", "property": "surface energy and work function", "of": {"face": "(1 0 -1 1)", "terminations": ["LaPd2, with Pd at 1.07 Å beneath it as cut", "Pd, with Pd at 0.54 Å and Pd at 1.07 Å beneath it as cut"]}, "method": {"name": "r²SCAN on a slab", "program": "dft", "known_error": "In our r²SCAN tests, work functions were 0.2 eV too low on average and up to 0.7 (37 faces of 16 crystals), and five elements' mean surface energies within 21% of measurement; compounds' are untested."}, "notes": ["The surface stress is rough: in our test on one face of a metal, it went from 0.8 to 1.9 N/m with the mesh and the thickness.", "The cut breaks 26.2 La–Pd (3.09 to 3.48 Å) and 26.2 Pd–Pd (2.67 to 3.09 Å) bonds per nm², for the two new faces together.", "The slab's two sides differ, so its energy and stress are their means, and any pair of numbers is in the order of the terminations.", "The slab is bare and stoichiometric. A learned potential (PET-OMat) chose its cut and starting positions, from which r²SCAN relaxed it, with its middle held. A reconstruction may have been missed, and no other thickness was tried."], "values": {"mean_surface_energy_J_per_m2": 1.51, "work_function_eV": [3.82, 4.5], "mean_tensile_surface_stress_averaged_over_directions_N_per_m": 1.3, "outer_atoms_move_out_from_slab_middle_A": [{"La": -0.45, "Pd": -0.04}, {"Pd": -0.29}]}, "structure": {"cell": {"a": 5.346, "c": 4.465}, "sites": [["La", "1a", 0, 0, 0], ["Pd", "2c", "1/3", "2/3", 0], ["Pd", "3g", 0.5, 0, 0.5]], "relaxed_in": "r²SCAN", "starting_structure": "a measured one from the Crystallography Open Database", "slab": {"atoms": 30, "thickness_A": 16.1, "surface_cell": {"a": 5.35, "b": 6.97, "gamma": 67.4}}}, "ground_state": {"method": "r²SCAN", "program": "dft", "energy_above_hull_meV_per_atom": 0, "magnetic_order": "none"}, "notes_on_the_results": {"notes": ["Another cut of this face gives 1.51 J/m², as the mean of its two sides.", "Another cut of this face gives 1.5 J/m²."]}, "run_times": {"this_property": ["The learned potential PET-OMat, first guess at the structure, which DFT may not use (6 atoms): 16 s on 4 vCPUs (AMD EPYC).", "The learned potential PET-OMat, screening and relaxations of candidate slabs, 4 runs (at most 112 atoms): from 39 s (1 face) to 3.7 min (12 faces) on 16 vCPUs (Intel Xeon), summing to 6.3 min.", "r²SCAN relaxation in a fixed cell, 6 runs (cell with vacuum): from 15 s (24 atoms, 49 k-points, 3 steps) to 3.6 min (60 atoms, 21 k-points, 5 steps) on 16 vCPUs (AMD EPYC), summing to 9.5 min.", "r²SCAN single point, 8 runs: from 23 s (24 atoms, 121 k-points, cell with vacuum) to 3.5 min (60 atoms, 55 k-points, cell with vacuum) on 16 vCPUs (AMD EPYC), summing to 12 min.", "r²SCAN single point, 3 runs (6 atoms): from 17 s (1,815 k-points) to 73 s (2,541 k-points) on 4 vCPUs (AMD EPYC), summing to 2.5 min.", "Together these used 7.6 vCPU-hours.", "These runs were for 6 cuts of its faces together."]}}